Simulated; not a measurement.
{"formula": "CsRb2InBi2", "space_group": "Ibam", "property": "electric field gradients and quadrupole couplings", "method": {"name": "r²SCAN+rVV10", "program": "dft", "known_error": "In our tests on 74 crystals, 83 quadrupole couplings of various elements lay typically 10% from the measured ones, and within 25% four times in five, though small ones can be far off."}, "notes": ["The gradients are for atoms at rest. Vzz is the tensor's principal value of largest size. A coupling is the size of eQVzz/h, for the isotope's tabulated quadrupole moment Q (Stone, IAEA, INDC(NDS)-0833, 2021, and for Bi arXiv:2503.19488). The gradients are calculated with harder PAW data than usual, which can change the gradients at elements other than Bi by about a tenth.", "Spin–orbit coupling is left out, which can move the gradients at and beside In and Bi. In our tests it moved some heavy elements' by next to nothing, and Bi's in Bi₂Se₃ by over half.", "The remaining notes are on the crystal's structure and ground state.", "The ground state's two gaps alone don't show whether spin–orbit coupling has inverted the bands.", "Without spin–orbit coupling, the gap in r²SCAN+rVV10 of a compound of Pb, Bi or Po can be far wider than the real one, as it is in PbTe and Bi₂Te₃.", "With spin–orbit coupling a gap in r²SCAN+rVV10 is usually too narrow, unless the bands are inverted, so it needn't be nearer the real one than the gap without."], "structure": {"cell": {"a": 9.364, "b": 15.472, "c": 7.74}, "sites": [["Cs", "4a", 0, 0, 0.25], ["Rb", "8j", 0.1888, 0.3269, 0], ["In", "4b", 0.5, 0, 0.25], ["Bi", "8j", 0.1821, 0.599, 0]], "relaxed_in": "r²SCAN+rVV10", "starting_structure": "a calculated one from the Alexandria database"}, "values": {"sites": {"Cs": {"Vzz_1e21_V_per_m2": -12.7, "asymmetry": 0.12, "isotope": "133Cs", "quadrupole_coupling_size_MHz": 1.05, "highest_NQR_line_MHz": 0.225}, "Rb": {"Vzz_1e21_V_per_m2": -4.97, "asymmetry": 0.51, "isotope": "87Rb", "quadrupole_coupling_size_MHz": 16.1, "highest_NQR_line_MHz": 8.37}, "In": {"Vzz_1e21_V_per_m2": -0.72, "asymmetry": 0.04, "isotope": "115In", "quadrupole_coupling_size_MHz": 13.5, "highest_NQR_line_MHz": 2.25}, "Bi": {"Vzz_1e21_V_per_m2": -57.7, "asymmetry": 0.24, "Vzz_axis": "at 88° to its shortest bond (to In)", "isotope": "209Bi", "quadrupole_coupling_size_MHz": 589, "highest_NQR_line_MHz": 97.7}}}, "ground_state": {"method": "r²SCAN+rVV10", "program": "dft", "energy_above_hull_meV_per_atom": 24, "magnetic_order": "none"}, "notes_on_the_results": {"notes": ["By Löwdin's projections, Bi's p orbital along the axis of Vzz holds 1.55 electrons, and the two across it 1.21 each on average. These counts move charge from anions to cations, so they compare only between sites with like neighbours, and to about 0.03 electron. In our tests such counts followed large changes of a gradient, but not always those of about 10%."]}, "run_times": {"this_property": ["r²SCAN+rVV10 single point with electric field gradients (12 atoms, 72 k-points, 800 eV cutoff): 2.9 min on 4 vCPUs (Intel Xeon).", "r²SCAN+rVV10 single point (12 atoms, 72 k-points): 77 s on 4 vCPUs (Intel Xeon).", "Together these used 17 vCPU-minutes."]}}